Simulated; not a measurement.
{"series": "Core levels after adsorption of the methylaluminium chlorides on bare NiAl(110)", "what_changes": "the number of Cl", "about": "These values are gathered from the members' own records, and the series may have further members that aren't given here. A pair of members is compared in the methods that have both. The methods disagree on it if two put it in opposite orders, each by more than any stated margin, and it's otherwise too close to tell if one is within that margin. Signs are counted likewise. A percentage is null where the mean size is within the margin. Agreement between methods doesn't show that they're right.", "quantities": [{"quantity": "Al 2p3/2 binding energy from the Fermi level, in eV", "methods_and_checks": ["Plane-wave PAW DFT in VASP 6.6.1, as the difference of total energies with and without a core hole, corrected on a surface for the hole's periodic images. Each functional takes the same structure, which r²SCAN+rVV10 in our DFT code relaxed, mostly from a learned potential's proposal. Each element's binding energies are tied to one measured line, so the functionals' agreement on their size shows little, and it's their changes between members that test them. The runs have a frozen core, and on our test molecules r²SCAN's 2p shifts of Al, Si, P and S were on average 6 to 7% larger than all-electron PySCF's, by up to 0.6 eV, and some metals' were off by as large a share or more. A small shift whose initial- and final-state parts nearly cancel can be off by a larger one. A member with unlike atoms of an element gives the sort that its note names. Unless the quantity names an element, that atom can be of another element from one member to the next, as the one that binds comes first. Outside metals each face has its own zero, its vacuum level, so a change of binding energy between faces includes that of their potentials, and spectra wouldn't show it as it stands. Members can differ in their site and coverage, and their own records have the known errors."], "members": [{"member": "AlMe3", "note": "2p3/2 of Al in AlMe3, bonded to 3 C, and to 2 Ni and Al of the surface; its sort is unchecked against measurements", "r²SCAN": 72.35, "RPBE": 72.41, "PBEsol": 72.37}, {"member": "AlMe2Cl", "note": "2p3/2 of Al in AlMe2Cl, bonded to 2 C and Cl, and to Ni of the surface; its sort is unchecked against measurements", "r²SCAN": 72.49, "RPBE": 72.54, "PBEsol": 72.49}, {"member": "AlMeCl2", "note": "2p3/2 of Al in AlMeCl2, bonded to C and 2 Cl, and to Ni of the surface; its sort is unchecked against measurements", "r²SCAN": 73.31, "RPBE": 73.31, "PBEsol": 73.25}, {"member": "AlCl3", "note": "2p3/2 of Al in AlCl3, bonded to 3 Cl, and to Ni of the surface; its sort is unchecked against measurements", "r²SCAN": 73.94, "RPBE": 73.88, "PBEsol": 73.82}], "agreement": {"margin": 0.1, "all methods": {"on_each_member's_sign": {"agree": 4, "disagree": 0}, "on_each_pair's_order": {"agree": 6, "disagree": 0}}, "RPBE against r²SCAN": {"on_each_member's_sign": {"agree": 4, "disagree": 0}, "on_each_pair's_order": {"agree": 6, "disagree": 0}, "mean_difference": 0.0125, "mean_absolute_difference_as_percent_of_the_mean_size": 0.1, "mean_absolute_difference_in_changes_between_members_as_percent_of_their_mean_size": 7.3}, "PBEsol against r²SCAN": {"on_each_member's_sign": {"agree": 4, "disagree": 0}, "on_each_pair's_order": {"agree": 6, "disagree": 0}, "mean_difference": -0.04, "mean_absolute_difference_as_percent_of_the_mean_size": 0.1, "mean_absolute_difference_in_changes_between_members_as_percent_of_their_mean_size": 8.6}}}, {"quantity": "shift of the named atom's line from the free molecule's, in eV", "methods_and_checks": ["Plane-wave PAW DFT in VASP 6.6.1, as the difference of total energies with and without a core hole, corrected on a surface for the hole's periodic images. Each functional takes the same structure, which r²SCAN+rVV10 in our DFT code relaxed, mostly from a learned potential's proposal. Each element's binding energies are tied to one measured line, so the functionals' agreement on their size shows little, and it's their changes between members that test them. The runs have a frozen core, and on our test molecules r²SCAN's 2p shifts of Al, Si, P and S were on average 6 to 7% larger than all-electron PySCF's, by up to 0.6 eV, and some metals' were off by as large a share or more. A small shift whose initial- and final-state parts nearly cancel can be off by a larger one. A member with unlike atoms of an element gives the sort that its note names. Unless the quantity names an element, that atom can be of another element from one member to the next, as the one that binds comes first. Outside metals each face has its own zero, its vacuum level, so a change of binding energy between faces includes that of their potentials, and spectra wouldn't show it as it stands. Members can differ in their site and coverage, and their own records have the known errors."], "members": [{"member": "AlMe3", "note": "2p3/2 of Al in AlMe3, bonded to 3 C, and to 2 Ni and Al of the surface; counted from free AlMe3's Al bonded to 3 C; its sort is unchecked against measurements", "r²SCAN": -2.17, "RPBE": -2.25, "PBEsol": -2.14}, {"member": "AlMe2Cl", "note": "2p3/2 of Al in AlMe2Cl, bonded to 2 C and Cl, and to Ni of the surface; counted from free AlMe2Cl's Al bonded to 2 C and Cl; its sort is unchecked against measurements", "r²SCAN": -3.14, "RPBE": -3.18, "PBEsol": -3.07}, {"member": "AlMeCl2", "note": "2p3/2 of Al in AlMeCl2, bonded to C and 2 Cl, and to Ni of the surface; counted from free AlMeCl2's Al bonded to C and 2 Cl; its sort is unchecked against measurements", "r²SCAN": -3.41, "RPBE": -3.44, "PBEsol": -3.32}, {"member": "AlCl3", "note": "2p3/2 of Al in AlCl3, bonded to 3 Cl, and to Ni of the surface; counted from free AlCl3's Al bonded to 3 Cl; its sort is unchecked against measurements", "r²SCAN": -3.87, "RPBE": -3.89, "PBEsol": -3.78}], "agreement": {"margin": 0.1, "all methods": {"on_each_member's_sign": {"agree": 4, "disagree": 0}, "on_each_pair's_order": {"agree": 6, "disagree": 0}}, "RPBE against r²SCAN": {"on_each_member's_sign": {"agree": 4, "disagree": 0}, "on_each_pair's_order": {"agree": 6, "disagree": 0}, "mean_difference": -0.0425, "mean_absolute_difference_as_percent_of_the_mean_size": 1.4, "mean_absolute_difference_in_changes_between_members_as_percent_of_their_mean_size": 3.5}, "PBEsol against r²SCAN": {"on_each_member's_sign": {"agree": 4, "disagree": 0}, "on_each_pair's_order": {"agree": 6, "disagree": 0}, "mean_difference": 0.07, "mean_absolute_difference_as_percent_of_the_mean_size": 2.2, "mean_absolute_difference_in_changes_between_members_as_percent_of_their_mean_size": 3.7}}}, {"quantity": "C 1s binding energy from the Fermi level, in eV", "methods_and_checks": ["Plane-wave PAW DFT in VASP 6.6.1, as the difference of total energies with and without a core hole, corrected on a surface for the hole's periodic images. Each functional takes the same structure, which r²SCAN+rVV10 in our DFT code relaxed, mostly from a learned potential's proposal. Each element's binding energies are tied to one measured line, so the functionals' agreement on their size shows little, and it's their changes between members that test them. The runs have a frozen core, and on our test molecules r²SCAN's 2p shifts of Al, Si, P and S were on average 6 to 7% larger than all-electron PySCF's, by up to 0.6 eV, and some metals' were off by as large a share or more. A small shift whose initial- and final-state parts nearly cancel can be off by a larger one. A member with unlike atoms of an element gives the sort that its note names. Unless the quantity names an element, that atom can be of another element from one member to the next, as the one that binds comes first. Outside metals each face has its own zero, its vacuum level, so a change of binding energy between faces includes that of their potentials, and spectra wouldn't show it as it stands. Members can differ in their site and coverage, and their own records have the known errors."], "members": [{"member": "AlMe3", "note": "1s of C in AlMe3, bonded to 3 H and Al, and to Al of the surface; its sort is unchecked against measurements", "r²SCAN": 283.36, "RPBE": 283.44, "PBEsol": 283.49}, {"member": "AlMe2Cl", "note": "1s of C in AlMe2Cl, bonded to 3 H and Al; its sort is unchecked against measurements", "r²SCAN": 282.81, "RPBE": 282.93, "PBEsol": 282.93}, {"member": "AlMeCl2", "note": "1s of C in AlMeCl2, bonded to 3 H and Al; its sort is unchecked against measurements", "r²SCAN": 283.06, "RPBE": 283.16, "PBEsol": 283.19}], "agreement": {"margin": 0.1, "all methods": {"on_each_member's_sign": {"agree": 3, "disagree": 0}, "on_each_pair's_order": {"agree": 3, "disagree": 0}}, "RPBE against r²SCAN": {"on_each_member's_sign": {"agree": 3, "disagree": 0}, "on_each_pair's_order": {"agree": 3, "disagree": 0}, "mean_difference": 0.1, "mean_absolute_difference_as_percent_of_the_mean_size": 0.0, "mean_absolute_difference_in_changes_between_members_as_percent_of_their_mean_size": 7.3}, "PBEsol against r²SCAN": {"on_each_member's_sign": {"agree": 3, "disagree": 0}, "on_each_pair's_order": {"agree": 3, "disagree": 0}, "mean_difference": 0.127, "mean_absolute_difference_as_percent_of_the_mean_size": 0.0, "mean_absolute_difference_in_changes_between_members_as_percent_of_their_mean_size": 1.8}}}, {"quantity": "shift from the substrate's own line, of a surface atom that the species has changed, in eV", "methods_and_checks": ["Plane-wave PAW DFT in VASP 6.6.1, as the difference of total energies with and without a core hole, corrected on a surface for the hole's periodic images. Each functional takes the same structure, which r²SCAN+rVV10 in our DFT code relaxed, mostly from a learned potential's proposal. Each element's binding energies are tied to one measured line, so the functionals' agreement on their size shows little, and it's their changes between members that test them. The runs have a frozen core, and on our test molecules r²SCAN's 2p shifts of Al, Si, P and S were on average 6 to 7% larger than all-electron PySCF's, by up to 0.6 eV, and some metals' were off by as large a share or more. A small shift whose initial- and final-state parts nearly cancel can be off by a larger one. A member with unlike atoms of an element gives the sort that its note names. Unless the quantity names an element, that atom can be of another element from one member to the next, as the one that binds comes first. Outside metals each face has its own zero, its vacuum level, so a change of binding energy between faces includes that of their potentials, and spectra wouldn't show it as it stands. Members can differ in their site and coverage, and their own records have the known errors."], "members": [{"member": "AlMe3", "note": "2p3/2 of surface Al bonded to 6 Ni and 2 Al, and to C and Al of the species; its sort is unchecked against measurements", "r²SCAN": 0.27, "RPBE": 0.26, "PBEsol": 0.27}, {"member": "AlMe2Cl", "note": "2p3/2 of surface Ni bonded to 6 Al and 4 Ni, and to Al of the species; its sort is unchecked against measurements", "r²SCAN": 0.12, "RPBE": 0.09, "PBEsol": 0.06}, {"member": "AlMeCl2", "note": "2p3/2 of surface Ni bonded to 6 Al and 4 Ni, and to Al of the species; its sort is unchecked against measurements", "r²SCAN": 0.32, "RPBE": 0.27, "PBEsol": 0.25}, {"member": "AlCl3", "note": "2p3/2 of surface Ni bonded to 6 Al and 4 Ni, and to Al of the species; its sort is unchecked against measurements", "r²SCAN": 0.37, "RPBE": 0.32, "PBEsol": 0.3}], "agreement": {"margin": 0.1, "all methods": {"on_each_member's_sign": {"agree": 3, "disagree": 0, "too_close_to_tell": 1}, "on_each_pair's_order": {"agree": 3, "disagree": 0, "too_close_to_tell": 3}}, "RPBE against r²SCAN": {"on_each_member's_sign": {"agree": 3, "disagree": 0, "too_close_to_tell": 1}, "on_each_pair's_order": {"agree": 3, "disagree": 0, "too_close_to_tell": 3}, "mean_difference": -0.035, "mean_absolute_difference_as_percent_of_the_mean_size": 13.0, "mean_absolute_difference_in_changes_between_members_as_percent_of_their_mean_size": 17.5}, "PBEsol against r²SCAN": {"on_each_member's_sign": {"agree": 3, "disagree": 0, "too_close_to_tell": 1}, "on_each_pair's_order": {"agree": 3, "disagree": 0, "too_close_to_tell": 3}, "mean_difference": -0.05, "mean_absolute_difference_as_percent_of_the_mean_size": 18.5, "mean_absolute_difference_in_changes_between_members_as_percent_of_their_mean_size": 27.5}}}, {"quantity": "Cl 2p3/2 binding energy from the Fermi level, in eV", "methods_and_checks": ["Plane-wave PAW DFT in VASP 6.6.1, as the difference of total energies with and without a core hole, corrected on a surface for the hole's periodic images. Each functional takes the same structure, which r²SCAN+rVV10 in our DFT code relaxed, mostly from a learned potential's proposal. Each element's binding energies are tied to one measured line, so the functionals' agreement on their size shows little, and it's their changes between members that test them. The runs have a frozen core, and on our test molecules r²SCAN's 2p shifts of Al, Si, P and S were on average 6 to 7% larger than all-electron PySCF's, by up to 0.6 eV, and some metals' were off by as large a share or more. A small shift whose initial- and final-state parts nearly cancel can be off by a larger one. A member with unlike atoms of an element gives the sort that its note names. Unless the quantity names an element, that atom can be of another element from one member to the next, as the one that binds comes first. Outside metals each face has its own zero, its vacuum level, so a change of binding energy between faces includes that of their potentials, and spectra wouldn't show it as it stands. Members can differ in their site and coverage, and their own records have the known errors."], "members": [{"member": "AlMe2Cl", "note": "2p3/2 of Cl in AlMe2Cl, bonded to Al, and to Al of the surface; its sort is unchecked against measurements", "r²SCAN": 198.65, "RPBE": 198.69, "PBEsol": 198.69}, {"member": "AlMeCl2", "note": "2p3/2 of Cl in AlMeCl2, bonded to Al, and to Al of the surface; its sort is unchecked against measurements", "r²SCAN": 198.87, "RPBE": 198.89, "PBEsol": 198.91}, {"member": "AlCl3", "note": "2p3/2 of Cl in AlCl3, bonded to Al, and to Al of the surface; its sort is unchecked against measurements", "r²SCAN": 198.91, "RPBE": 198.92, "PBEsol": 198.94}], "agreement": {"margin": 0.1, "all methods": {"on_each_member's_sign": {"agree": 3, "disagree": 0}, "on_each_pair's_order": {"agree": 2, "disagree": 0, "too_close_to_tell": 1}}, "RPBE against r²SCAN": {"on_each_member's_sign": {"agree": 3, "disagree": 0}, "on_each_pair's_order": {"agree": 2, "disagree": 0, "too_close_to_tell": 1}, "mean_difference": 0.0233, "mean_absolute_difference_as_percent_of_the_mean_size": 0.0, "mean_absolute_difference_in_changes_between_members_as_percent_of_their_mean_size": 11.5}, "PBEsol against r²SCAN": {"on_each_member's_sign": {"agree": 3, "disagree": 0}, "on_each_pair's_order": {"agree": 2, "disagree": 0, "too_close_to_tell": 1}, "mean_difference": 0.0367, "mean_absolute_difference_as_percent_of_the_mean_size": 0.0, "mean_absolute_difference_in_changes_between_members_as_percent_of_their_mean_size": 3.8}}}]}